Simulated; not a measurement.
{"formula": "Y4Pd3Al16", "space_group": "P4/mmm", "property": "optical response and colour of a metal", "method": {"name": "r²SCAN", "program": "dft", "known_error": "In our tests on 21 metals, its reflectance near 633 nm missed the measured one by 4 percentage points in the median, but by 19 to 28 in copper, TiN and AuAl₂, and in an earlier test by 38 in VN."}, "notes": ["The spectrum is that of independent particles, without local fields or spin–orbit coupling. The free electrons' damping isn't calculated, but taken as 0.1 eV. The transitions between bands are smeared by 0.1 eV, and their lifetimes, which would smooth peaks and dips, are left out.", "A reflectance is a flat surface's at normal incidence, and the colour is that of its mirror reflection in daylight. They and ε are means over polarisations. The film is free-standing and has that mean ε, and the sunlight is AM1.5G. The sphere is far smaller than the wavelength, and a value for a range is a mean over photon energy.", "The lowest plasmon is taken as the first energy at which ε₁ rises through zero with an ε₂ under 2, or under 5 if that zero is sharp. The strongest peak of energy loss can lie far higher. Over 8 eV ε₁ often grazes zero, so the plasmon can be many eV wide, and another zero could have counted. Its energy hasn't been tested against measurement."], "structure": {"cell": {"a": 6.153, "c": 11.162}, "sites": [["Y", "4i", 0, 0.5, 0.1887], ["Pd", "1a", 0, 0, 0], ["Pd", "2e", 0, 0.5, 0.5], ["Al", "2g", 0, 0, 0.227], ["Al", "2h", 0.5, 0.5, 0.197], ["Al", "4j", 0.2865, 0.2865, 0], ["Al", "8r", 0.2549, 0.2549, 0.3771]], "relaxed_in": "r²SCAN", "starting_structure": "a calculated one from the Alexandria database"}, "values": {"unscreened_plasma_energy_of_free_electrons_eV": 3.07, "least_unscreened_plasma_energy_over_polarisations_eV": 1.94, "polarisation_of_plasmon_and_onset": "across c", "lowest_plasmon_eV": 15.41, "interband_onset_eV": null, "reflectance_percent": {"450 nm": 58, "550 nm": 58, "633 nm": 57, "650 nm": 57}, "permittivity_at_633_nm": {"ε1": 4.0, "ε2": 27}, "interband_ε2": {"0.5 eV": 34, "0.75 eV": 34, "1 eV": 35, "1.25 eV": 29, "1.5 eV": 28, "2 eV": 27, "3 eV": 20, "5 eV": 8.2}, "colour_CIELAB": {"L*": 80, "a*": 0, "b*": -1, "C*": 1}, "sunlight_absorbed_by_an_opaque_piece_percent": 42, "daylight_through_a_10_nm_film_percent": 16, "width_of_hyperbolic_range_eV": 0.0, "absorption_of_a_small_sphere_in_water_um2_per_um3": {"400 to 700 nm": 11, "700 to 1350 nm": 3.9}, "mean_interband_ε2_from_800_to_2500_nm": 32}, "ground_state": {"method": "r²SCAN", "program": "dft", "energy_above_hull_meV_per_atom": 23, "magnetic_order": "none"}, "notes_on_the_results": {"notes": ["The free electrons' plasma energy is 3.07 eV (3.5 across c and 1.9 along c). The plasmon is given for light polarised across c, where the crystal conducts best. That polarisation's ε₁ first rises through zero at 0.61 eV, but with an ε₂ of 33 that is too damped to count as a plasmon. The lowest zero that is sharp, or has little loss, is the plasmon at 15.41 eV.", "For light polarised across c, the ε₂ of the transitions between bands is already over 1 at 0.3 eV, the lowest energy that is looked at, so no onset is given. A clear window, in which it stays under 1 just above the plasmon, is looked for only where the plasmon lies under 5 eV.", "The absorption of a small sphere of it in water has no strong, clear peak between 0.5 and 5 eV, but rises to 63 μm² per μm³ by 5 eV. The sphere's plasmon needs ε₁ near −3.5 and a small ε₂.", "From 2.23 eV to 2.74 eV, ε₁ is negative for one polarisation and positive for another, and that is the widest of several such stretches. But to count as hyperbolic it has to be larger in size than ε₂ in both, and no such range is 0.05 eV wide. Within that stretch it comes nearest at 2.50 eV, where ε is −3.0 + 24i across c and 3.4 + 26i along c."]}, "run_times": {"this_property": ["r²SCAN single point with independent-particle optics (23 atoms, 150 k-points, 75-point k-mesh for the optics, 233 bands, k·p interpolation between the k-points): 2.4 min on 4 vCPUs (AMD EPYC)."]}}